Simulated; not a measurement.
{"formula": "Gd3Si2O8Br", "space_group": "Ima2", "property": "refractive index and optical absorption", "method": {"name": "r²SCAN by independent particles, moved to HSE06's gap, without excitons, local fields, phonons or spin–orbit coupling", "program": "dft", "known_error": "We have no test on magnets, and in our tests on 54 other crystals with direct gaps over 1.2 eV, it missed the refractive index measured below the gap by 3% on average."}, "notes": ["In a magnet one shift for all transitions is crude, and those within an ion's own shell, which colour many such crystals, are missing. r²SCAN misplaces the f levels of Gd, so the transitions from or to them are unreliable.", "Coordinates of k are in the reciprocal axes of the conventional cell.", "The remaining notes are on the crystal's structure and ground state.", "The gap in r²SCAN is typically 20 to 30% too narrow, by our tests.", "r²SCAN can choose the wrong magnetic order, or give one to a crystal that really has none."], "caution": "Some of these results are doubtful; see the notes after them.", "structure": {"cell": {"a": 18.159, "b": 6.268, "c": 6.973}, "sites": [["Gd", "4b", 0.25, 0.1299, 0], ["Gd", "8c", 0.0889, 0.6285, 0.2218], ["Si", "8c", 0.0994, 0.1217, 0.2317], ["O", "8c", 0.0318, 0.2107, 0.7204], ["O", "8c", 0.0949, 0.5493, 0.9045], ["O", "8c", 0.1146, 0.5279, 0.5422], ["O", "8c", 0.1747, 0.2273, 0.7419], ["Br", "4b", 0.25, 0.7516, 0.2626]], "relaxed_in": "r²SCAN", "starting_structure": "a calculated one from the Materials Project"}, "values": {"refractive_index_at_long_wavelengths": 1.82, "electronic_permittivity": 3.32, "refractive_index_at_589_nm": 1.84, "refractive_index_at_589_nm_by_polarisation": {"along a": 1.84, "along b": 1.85, "along c": 1.84}, "birefringence_at_long_wavelengths": 0.008, "birefringence_at_589_nm": 0.008, "abbe_number": 59, "onset_of_direct_absorption_at_1_per_μm_eV": 6.06, "onset_above_band_gap_eV": 0.41, "onset_of_direct_absorption_at_10_per_μm_eV": 6.93, "direct_absorption_at_589_nm_per_μm": 0, "efficiency_of_an_ideal_solar_cell_0.5_μm_thick_by_direct_absorption_percent": 0.0}, "ground_state": {"method": "r²SCAN", "program": "dft", "energy_above_hull_meV_per_atom": 0, "magnetic_order": "antiferromagnetic"}, "notes_on_the_results": {"notes": ["Every transition is moved up by 1.87 eV, which makes the least direct gap 5.66 eV, as in HSE06. That is also its band gap.", "The transition across r²SCAN's least direct gap, at a point near k = (1, 0.33, 0), is weak: its Kane energy 2|p|²/m is 0.03 eV, as a mean over polarisations (0.00 along a, 0.00 along b and 0.08 along c). That is summed over the 2 transitions within about 0.03 eV of the lowest. The first transition at that point whose mean Kane energy is 1 eV or more lies 2.88 eV higher.", "Direct absorption that is under 1 per μm, but can still matter in a thick piece, begins at the least direct gap of 5.66 eV.", "Some polarisation reaches 1 per μm at 5.66 eV, but from 5.76 to 6.04 eV none does, and only at 6.18 eV do they all. By axis, it is first reached at 6.18 eV along a, 6.09 eV along b and 5.66 eV along c. In between, the strongest absorption falls back to 0.39 per μm, at 5.92 eV.", "Up to 13 eV, the mean ε₂, smoothed by 0.1 eV, has a peak of 5.6 at 10.2 eV.", "A weaker band lies below the main absorption, and the onset at 1 per μm may be either's.", "The onsets share the error of HSE06's gap. In our tests on crystals other than halides to which it gave 4 to 6 eV, HSE06 missed 14 measured band gaps by 0.4 eV on average, nearly always too narrow, and 28 edges of absorption by as much, either way."]}, "run_times": {"this_property": ["HSE06 single point with band energies (28 atoms, 15 k-points, bands at 6 k-points, spin-polarised): 2.6 min on 16 vCPUs (AMD EPYC).", "r²SCAN single point with independent-particle optics (28 atoms, 120 k-points, 60-point k-mesh for the optics, 274 bands, k·p interpolation between the k-points, spin-polarised): 14 min on 4 vCPUs (Intel Xeon 6975P-C).", "r²SCAN single point with independent-particle optics (28 atoms, 120 k-points, 1 k-point for the optics, 121 empty bands, spin-polarised): 27 min on 4 vCPUs (Intel Xeon Platinum 8488C).", "Together these used 3.4 vCPU-hours."]}}